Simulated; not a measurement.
{"formula": "Ba2PdSb2", "space_group": "C2/m", "property": "orbital make-up of the electronic states", "method": {"name": "r²SCAN+rVV10, with Löwdin's projections of the states", "program": "our DFT code", "known_error": "In our tests on 61 crystals, our DFT code and VASP agreed within 0.05 eV on a centre and 1 point on a share nine times in ten, but another choice of orbitals often changes a share by 10 to 60% of itself, and typically moves a centre by 0.1 eV, or by 0.3 for an early metal's d and 0.7 for a metal's p."}, "notes": ["Our DFT code projects the states on free atoms' orbitals, made orthogonal by Löwdin's method, and our own script averages over energy, so counts and shares are approximate.", "A shell's centre is the mean energy of the middle 80% of its filled states, over all its element's atoms, and its marks are the means around their 10% and 90% points. Its count includes its share of the bonds, so a formally empty shell has one too.", "Energies are from the Fermi level, and states are counted down to −12 eV, or −17 for Ba 5p, Sb 5s and Sb 5p. A shell may have gaps between its marks, so its centre is a mean and needn't be a level. Weight in a distant band can pull a mark far out, and the centre too.", "Densities of states are of both spins, and are converged to about 5%, except beside narrow peaks and in dips. Those at the Fermi level are averaged over about 0.1 eV, so beside a steep edge they take in its tail.", "The rest of the states lies in shells that aren't named, such as most elements' outer s, or in no orbital, as between the atoms. Most metals' empty p shells aren't projected on, so their neighbours' counts and shares take in part of that weight.", "The empty d shell of Ba is projected on for the shares, and not for the counts.", "The d shell of Ba is wide enough to take in part of the neighbours' states, so its weight at the Fermi level can be too high.", "These states are calculated without spin–orbit coupling, which would split Ba 5p and Sb 5p."], "structure": {"cell": {"a": 12.696, "b": 4.523, "c": 12.416, "beta": 110.1}, "sites": [["Ba", "4i", 0.0806, 0, 0.3983], ["Ba", "4i", 0.3062, 0, 0.8627], ["Pd", "4i", 0.4247, 0, 0.187], ["Sb", "4i", 0.0439, 0, 0.9066], ["Sb", "4i", 0.3427, 0, 0.3557]], "relaxed_in": "r²SCAN+rVV10", "starting_structure": "a calculated one from the Alexandria database"}, "values": {"filled_shells": {"Ba 5p": {"electrons_per_atom": 6.0, "centre_eV": -13.39, "lower_mark_eV": -13.7, "upper_mark_eV": -13.0}, "Pd 4d": {"electrons_per_atom": 9.5, "centre_eV": -2.58, "lower_mark_eV": -3.6, "upper_mark_eV": -1.2}, "Sb 5s": {"electrons_per_atom": 1.7, "centre_eV": -8.65, "lower_mark_eV": -10.2, "upper_mark_eV": -6.2}, "Sb 5p": {"electrons_per_atom": 4.3, "centre_eV": -1.74, "lower_mark_eV": -4.1, "upper_mark_eV": -0.3}}, "states_at_the_fermi_level_per_eV_per_atom": 0.49, "mean_states_per_eV_per_atom_in_ranges_from_the_fermi_level": {"−1.5 to 0 eV": 0.92, "−0.3 to 0 eV": 0.82, "0 to 0.3 eV": 0.29, "0 to 1.5 eV": 0.27}, "shares_at_the_fermi_level_percent": {"Sb 5p": 54, "Ba 5d": 22, "Pd 4d": 18, "Sb 5s": 1, "the rest": 5}, "states_at_the_fermi_level_per_eV_per_atom_of_its_element": {"Ba 5d": 0.27, "Pd 4d": 0.45, "Sb 5s": 0.013, "Sb 5p": 0.67}}, "ground_state": {"method": "r²SCAN+rVV10", "program": "our DFT code", "energy_above_hull_meV_per_atom": 41, "magnetic_order": "none"}, "notes_on_the_results": {"notes": ["Within 1.5 eV of the Fermi level the density of states, per eV and atom and averaged over about 0.1 eV, is highest (1.21) at −1.20 eV. It stays above half of that from −1.48 to −0.03 eV. Within 1.5 eV of the Fermi level it is lowest (0.081) at +0.80 eV."]}, "run_times": {"this_property": ["Our DFT code, r²SCAN+rVV10 single point with density of states, 2 runs (10 atoms, 9×9×9 k-mesh, 16×16×16 k-mesh for the density of states): 3.3 to 3.4 min each on 16 vCPUs (AMD EPYC).", "Of these, the runs added for the analysis of the shells (methods run: r²SCAN+rVV10) used 55 vCPU-minutes.", "Of these, the runs added for the analysis of the Fermi level (methods run: r²SCAN+rVV10) used 53 vCPU-minutes.", "A calculation may also rest on runs that weren't added for it."]}}